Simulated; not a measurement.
{"formula": "YAg2F6", "space_group": "Immm", "property": "magnetocrystalline anisotropy and orbital moments", "method": {"name": "r²SCAN with spin–orbit coupling, by second variation with a local stand-in for r²SCAN's exchange–correlation kernel in the spins' response", "program": "dft", "known_error": "On 20 ferromagnetic metals in our tests, given their measured structures and orders, it had the measured easy direction for 15 and the anisotropy constant within a factor of two for 10, but another order can reverse its sign."}, "notes": ["These values belong to the calculated collinear order, which may well not be the real one, and another order would have others.", "The finest k-mesh has 3,072 points, with 78 empty bands and a smearing of 0.1 eV.", "An element's sites are numbered as they come in the structure.", "The remaining notes are on the crystal's structure and ground state.", "Without a U, r²SCAN can turn an insulating oxide or halide with moments into a metal.", "r²SCAN can give a metal moments that are too large, or that the real one lacks, and can choose the wrong order."], "caution": "The crystal's structure or ground state is in some doubt; see the notes after the results.", "structure": {"cell": {"a": 3.736, "b": 5.462, "c": 12.158}, "sites": [["Ag", "4i", 0, 0, 0.3307], ["Y", "2a", 0, 0, 0], ["F", "4h", 0, 0.2712, 0.5], ["F", "8l", 0, 0.2491, 0.1539]], "relaxed_in": "r²SCAN", "starting_structure": "a calculated one from the Alexandria database"}, "values": {"anisotropy_constant_MJ_per_m3": null}, "ground_state": {"method": "r²SCAN", "program": "dft", "energy_above_hull_meV_per_atom": 47, "magnetic_order": "ferromagnetic", "kind_of_order_is_decided_in_this_method": false}, "notes_on_the_results": {"notes": ["None of the figures below is given as a value, since it is an oxide or a halide that comes out as a metal, which is often false and then spoils the anisotropy.", "Spin–orbit coupling is added to the collinear state by second variation. In r²SCAN the spin moments within atomic spheres are Ag 0.34, F2 0.08 μB. The net spin moment gives μ₀M = 0.09 T.", "The easiest direction comes out as a. Spins along b cost 0.227 meV per magnetic atom more, and along c, the hardest, 1.774. The barrier between the first two is K = 0.59 MJ/m³.", "Orbital moments within atomic spheres, in second variation, with the spins along a and then along b, and positive where parallel to the atom's spin: Ag 0.043 and 0.083; F2 0.000 and −0.003 μB.", "The remaining notes are on the crystal's structure and ground state.", "The magnetic order is undecided, since the lowest states are too close to rank with confidence."]}, "run_times": {"this_property": ["r²SCAN single point with force-theorem magnetic anisotropy, 2 runs (9 atoms, 384 k-points, spin-polarised): 41 s and 80 s (3,072-point k-mesh for the non-self-consistent bands) on 16 vCPUs (AMD EPYC).", "pymatgen, Ewald sums of magnetic dipoles: 2 s on 4 vCPUs (AMD EPYC).", "Together these used 32 vCPU-minutes."]}}